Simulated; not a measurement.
{"formula": "Ca2CoO4", "space_group": "Immm", "property": "magnetic moments under pressure", "method": {"name": "r²SCAN+U (U = 2.3 eV on Co), from cells of slightly less and more volume with the shape and atoms relaxed, at 0 K", "program": "dft", "known_error": "In our tests of r²SCAN on three strongly magnetic metals, the net moment's fall with pressure was within 12% of the measured one in two of them, but three times too small in YFe₂, and in 29 crystals whose d ln m/d ln V was 1 or more, another meta-GGA found no magnetic order in half, and typically differed by a factor of two in the rest."}, "notes": ["The remaining notes are on the crystal's structure and ground state.", "r²SCAN+U can choose the wrong magnetic order, or give one to a crystal that really has none.", "With a U, an order of the d orbitals can distort a crystal far more than it really does."], "caution": "Some of these results are doubtful; see the notes after them.", "structure": {"cell": {"a": 3.671, "b": 3.715, "c": 11.67}, "sites": [["Ca", "4i", 0, 0, 0.3574], ["Co", "2a", 0, 0, 0], ["O", "2b", 0, 0.5, 0.5], ["O", "2d", 0.5, 0, 0.5], ["O", "4i", 0, 0, 0.1622]], "relaxed_in": "r²SCAN+U (U = 2.3 eV on Co)", "starting_structure": "a calculated one from the Alexandria database"}, "values": {"log_moment_slope_with_log_volume": null, "hydrostatic_bulk_modulus_GPa": 127}, "ground_state": {"method": "r²SCAN+U", "program": "dft", "energy_above_hull_meV_per_atom": 76, "magnetic_order": "antiferromagnetic", "kind_of_order_is_decided_in_this_method": false}, "notes_on_the_results": {"notes": ["With 2% less and more volume (steps of 0.02 in ln V), and the shape and atoms relaxed, in the same magnetic order, the pressure changes by +2.39 and −2.69 GPa, which is a bulk modulus of 127 GPa. Each 1% of volume changes a by 0.30%, b by 0.47% and c by 0.23%.", "The integral of the spin density's size, which is 0.23 μB per atom, changes by −15.28% when squeezed and by +3.36% when stretched. Those make no single slope, as where the spin state changes. The squeezed side alone gives a d ln m/d ln V of 7.64 and the stretched side 1.68, and neither counts as a result.", "The remaining notes are on the crystal's structure and ground state.", "The crystal's structure is within 0.1 Å of space group I4/mmm.", "The crystal's relaxation began in space group I4/mmm with 7 atoms in the primitive cell, and didn't keep that symmetry.", "Another structure of this formula, one built by analogy with a form of Ca₂MnO₄, in space group I4_1/acd, lies 26 meV per atom below the crystal.", "The magnetic order is undecided, since the lowest states are too close to rank with confidence.", "The crystal comes out as a metal with its U, which suits insulators: a U favours moments, and an order of charges or orbitals that would open a gap can be missed."]}, "run_times": {"this_property": ["r²SCAN+U relaxation in a fixed cell, 11 runs (14 atoms, 546 k-points, spin-polarised): from 54 s (1 step) to 3.9 min (4 steps) on 16 vCPUs, summing to 25 min."]}}